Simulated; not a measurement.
{"formula": "AcTaS4", "space_group": "I4_1/amd", "property": "electric field gradients and quadrupole couplings", "method": {"name": "r²SCAN+rVV10", "program": "dft", "known_error": "In our tests on 74 crystals, 83 quadrupole couplings of various elements lay typically 10% from the measured ones, and within 25% four times in five, though small ones can be far off."}, "notes": ["The gradients are for atoms at rest. Vzz is the tensor's principal value of largest size. A coupling is the size of eQVzz/h, for the isotope's tabulated quadrupole moment Q (Stone, IAEA, INDC(NDS)-0833, 2021).", "Spin–orbit coupling is left out, which can move the gradients at and beside Ta. In our tests it moved some heavy elements' by next to nothing, and Bi's in Bi₂Se₃ by over half.", "We haven't compared a gradient at Ac with measurement, so the known error doesn't cover it.", "The remaining notes are on the crystal's structure and ground state.", "The gap in r²SCAN+rVV10 is typically 20 to 30% too narrow, by our tests."], "structure": {"origin_choice": 2, "cell": {"a": 9.494, "c": 7.923}, "sites": [["Ac", "4a", 0, 0.75, 0.125], ["Ta", "4b", 0, 0.25, 0.375], ["S", "16h", 0, 0.0641, 0.1969]], "relaxed_in": "r²SCAN+rVV10", "starting_structure": "a calculated one from the Alexandria database"}, "values": {"sites": {"Ac": {"Vzz_1e21_V_per_m2": -3.3, "asymmetry": 0.0}, "Ta": {"Vzz_1e21_V_per_m2": -6.8, "asymmetry": 0.0, "isotope": "181Ta", "quadrupole_coupling_size_MHz": 521, "highest_NQR_line_MHz": 112}, "S": {"Vzz_1e21_V_per_m2": 1.24, "asymmetry": 0.71, "Vzz_axis": "at 60° to its shortest bond (to Ta)", "isotope": "33S", "quadrupole_coupling_size_MHz": 2.08, "highest_NQR_line_MHz": 1.12}}}, "ground_state": {"method": "r²SCAN+rVV10", "program": "dft", "energy_above_hull_meV_per_atom": 44, "magnetic_order": "none"}, "notes_on_the_results": {"notes": ["By Löwdin's projections, S's p orbital along the axis of Vzz holds 1.51 electrons, and the two across it 1.54 each on average. These counts move charge from anions to cations, so they compare only between sites with like neighbours, and to about 0.03 electron. In our tests an imbalance of under 0.2 electron followed the gradient poorly."]}, "run_times": {"this_property": ["r²SCAN+rVV10 single point with electric field gradients (12 atoms, 5×5×5 k-mesh): 31 s on 4 vCPUs (Intel Xeon).", "r²SCAN+rVV10 single point (12 atoms, 5×5×5 k-mesh): 35 s on 4 vCPUs (Intel Xeon).", "Together these used 4.4 vCPU-minutes."]}}